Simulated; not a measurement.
{"formula": "Sc3Ni2Ir", "space_group": "P4/mmm", "property": "Mössbauer parameters", "of": {"nucleus": "193Ir"}, "method": {"name": "r²SCAN", "program": "dft", "known_error": "These runs use's own PAW data, which differ from the ground state's."}, "notes": ["Spin–orbit coupling is left out, which can move the gradients at and beside Ir. In our tests it moved some heavy elements' by next to nothing, and Bi's in Bi₂Se₃ by over half."], "caution": "The crystal's structure or ground state is in some doubt; see the notes after the results.", "values": {"sites": {"Ir": {"isomer_shift_mm_per_s": 1.36, "quadrupole_splitting_mm_per_s": 0.9, "Vzz_1e21_V_per_m2": 5.83, "asymmetry": 0, "Vzz_axis": "along c"}}}, "structure": {"cell": {"a": 3.152, "c": 9.627}, "sites": [["Sc", "1a", 0, 0, 0], ["Sc", "2g", 0, 0, 0.3284], ["Ni", "2h", 0.5, 0.5, 0.1629], ["Ir", "1d", 0.5, 0.5, 0.5]], "relaxed_in": "r²SCAN", "starting_structure": "a calculated one from the Alexandria database"}, "ground_state": {"method": "r²SCAN", "program": "dft", "energy_above_hull_meV_per_atom": 18, "magnetic_order": "none"}, "notes_on_the_results": {"notes": ["The parameters are for atoms at rest. Velocities are for the γ ray of 73 keV. The splitting has the sign of eQVzz, for the ground level's tabulated quadrupole moment Q of +751 mb (Stone, IAEA, INDC(NDS)-0833, 2021).", "By Löwdin's projections in the DFT code, Ir's d orbitals hold 8.12 electrons, and dxy + dx²−y² − (dxz + dyz)/2 − dz² is −0.06, with z along the axis of Vzz. These counts move charge from anions to cations, so they compare only between sites with like neighbours, and to about 0.03 electron. A positive imbalance makes Vzz more positive, but uneven p orbitals, which aren't counted, often outweigh it.", "The isomer shift is against Ir metal, from the density at the nucleus by a straight line that is fitted to the measured shifts of 7 sites. So few sites make the known error itself unsure, and five of them are complex ions, which we calculated in salts of our own choice.", "The remaining notes are on the crystal's structure and ground state.", "Another structure of this formula, one from Alexandria in space group P-3m1, lies 15 meV per atom below the crystal."]}, "run_times": {"this_property": ["r²SCAN single point with electric field gradients (6 atoms, 3,888 k-points): 48 s on 4 vCPUs (Intel Xeon).", "r²SCAN single point with electric field gradients on a coarser k-mesh as a check (6 atoms, 1,960 k-points): 19 s on 4 vCPUs (Intel Xeon).", "r²SCAN single point (6 atoms, 968 k-points): 17 s on 4 vCPUs (AMD EPYC).", "Together these used 5.6 vCPU-minutes."]}}